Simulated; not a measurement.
{"formula": "MgTaN2", "space_group": "P4/mmm", "property": "optical response and colour of a metal", "method": {"name": "r²SCAN", "program": "dft", "known_error": "In our tests on 21 metals, its reflectance near 633 nm missed the measured one by 4 percentage points in the median, but by 19 to 28 in copper, TiN and AuAl₂, and in an earlier test by 38 in VN."}, "notes": ["The spectrum is that of independent particles, without local fields or spin–orbit coupling. The free electrons' damping isn't calculated, but taken as 0.1 eV. The transitions between bands are smeared by 0.1 eV, and their lifetimes, which would smooth peaks and dips, are left out.", "A reflectance is a flat surface's at normal incidence, and the colour is that of its mirror reflection in daylight. They and ε are means over polarisations. The film is free-standing and has that mean ε, and the sunlight is AM1.5G. The sphere is far smaller than the wavelength, and a value for a range is a mean over photon energy. The dip is the lowest clear local minimum from 390 to 750 nm, and its place is only rough.", "The lowest plasmon is taken as the first energy at which ε₁ rises through zero with an ε₂ under 2, or under 5 if that zero is sharp. The strongest peak of energy loss can lie far higher."], "structure": {"cell": {"a": 3.085, "c": 4.26}, "sites": [["Mg", "1a", 0, 0, 0], ["Ta", "1d", 0.5, 0.5, 0.5], ["N", "1b", 0, 0, 0.5], ["N", "1c", 0.5, 0.5, 0]], "relaxed_in": "r²SCAN", "starting_structure": "a calculated one from the Alexandria database"}, "values": {"unscreened_plasma_energy_of_free_electrons_eV": 6.83, "least_unscreened_plasma_energy_over_polarisations_eV": 6.49, "polarisation_of_plasmon_and_onset": "none, as they are those of the mean ε", "lowest_plasmon_eV": 2.37, "interband_onset_eV": null, "width_of_clear_window_above_plasmon_eV": 0.4, "reflectance_percent": {"450 nm": 12, "550 nm": 58, "633 nm": 81, "650 nm": 85}, "permittivity_at_633_nm": {"ε1": -4.8, "ε2": 0.82}, "dip_in_reflectance": {"wavelength_nm": 470, "reflectance_percent": 8}, "interband_ε2": {"0.5 eV": 2.7, "0.75 eV": 3.4, "1 eV": 1.2, "1.25 eV": 0.59, "1.5 eV": 0.35, "2 eV": 0.19, "3 eV": 3.1, "5 eV": 6.3}, "plasmonic_quality_−ε1/ε2_at_633_nm": 5.8, "colour_CIELAB": {"L*": 80, "a*": -2, "b*": 60, "C*": 61}, "sunlight_absorbed_by_an_opaque_piece_percent": 27, "daylight_through_a_10_nm_film_percent": 92, "width_of_hyperbolic_range_eV": 0.38, "absorption_of_a_small_sphere_in_water_um2_per_um3": {"400 to 700 nm": 40, "700 to 1350 nm": 5.1}, "mean_interband_ε2_from_800_to_2500_nm": 1.6}, "ground_state": {"method": "r²SCAN", "program": "dft", "energy_above_hull_meV_per_atom": 95, "magnetic_order": "none"}, "notes_on_the_results": {"notes": ["The free electrons' plasma energy is 6.83 eV (7.0 across c and 6.5 along c). With the transitions between bands, the lowest plasmon lies at 2.37 eV, where the mean ε₁ rises through zero and ε₂, with the free electrons' part, is 0.46. By axis, the lowest plasmons are: 2.55 eV across c and 2.06 eV along c.", "Up to 8 eV, the mean ε₂ of the transitions between bands has a local peak of 6.9 at 4.7 eV. It is already over 1 at 0.3 eV, the lowest energy that is looked at, so no onset is given. But it falls under 1 higher up. Counting only energies below 5 eV, it stays there longest from 1.06 eV, and that stretch ends at 2.77 eV. It stays under 1 from the plasmon up to 2.77 eV, which is a clear window of 0.40 eV.", "At 633 nm, by axis, ε is −6.5 + 0.87i across c and −1.3 + 0.74i along c. Depending on the polarisation, it reflects 91% across c and 60% along c, a contrast of 31 points.", "Between 0.5 and 5 eV, a small sphere of it in water absorbs with its most prominent peak at 2.20 eV, where its cross-section for each volume is 261 μm² per μm³ and ε is −3.5 + 0.60i for the polarisation that absorbs most. The sphere's plasmon needs ε₁ near −3.5 and a small ε₂.", "From 2.12 eV to 2.50 eV the crystal is hyperbolic: ε₁ is negative for one polarisation and positive for another, and in both larger in size than ε₂. The loss matters least at 2.27 eV, where ε is −2.7 + 0.54i across c and 2.4 + 0.49i along c. Its lower end is set by the positive ε₁, and just beyond it ε is 0.59 + 0.60i along c. Its upper end is set by the negative ε₁, and just beyond it ε is −0.40 + 0.41i across c.", "The remaining notes are on the crystal's structure and ground state.", "Another structure of this formula, one from the Materials Project in space group I4_1/amd, lies 23 meV per atom below the crystal."]}, "run_times": {"this_property": ["r²SCAN single point with independent-particle optics (4 atoms, 1,372 k-points, 38 bands, k·p interpolation between the k-points): 24 s on 4 vCPUs (AMD EPYC)."]}}